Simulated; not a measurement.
{"property": "XPS core-level shifts at a defect", "host": "rock-salt MgO", "formula": "MgO", "space_group": "Fm-3m", "defect": "Y on a site of Mg", "symbol": "Y_Mg(+1)", "charge": 1, "series": ["Core-level shifts of the host's atoms around a guest on a site of Mg in rock-salt MgO"], "method": "Every value is calculated by DFT, and not measured, in the plane-wave PAW program VASP 6.6.1. The cell has 160 sites, on a lattice from r²SCAN in our DFT code, with one mean-value k-point, a cutoff of 410 eV and the PAW files Mg_GW, O and Y_sv. The start is the lowest state of this charge in an earlier search of many sites, shapes and spins, in r²SCAN and HSE06. Its relaxation is in the meta-GGA r²SCAN, as a closed shell. That state's bonds, charges and core levels are used to choose at most three atoms, within 5.5 Å of the defect. On that structure, r²SCAN, the screened hybrid HSE06 and the GGA PBEsol give each one's binding energy as the difference of two total energies (ΔSCF), without and with a whole core hole. Its electron leaves the cell, the valence electrons relax, and the atoms and the other core electrons are held. The hole has no spin, and there is no spin–orbit coupling. Such an energy holds a constant of the PAW file, so only its shift is given, from a reference in the same supercell. Our own code aligns each cell with the perfect one by its far atoms' core levels, and takes out the potential of a charged defect's images, as Kumagai and Oba's point charges (Phys. Rev. B 89, 195205) in the crystal's calculated static permittivity. Bader charges are from critic2, with the smooth valence density summed in the whole density's basins, so they can differ from all-electron ones. The warm-ups start from neutral atoms' density, which in a charged cell draws a harmless warning from VASP's mixer (BRMIX).", "definitions": "A positive shift is to a higher binding energy. It's that between two peaks of one sample, with one Fermi level, in the limit of few defects. A defect that moves the Fermi level also moves all the peaks together, which isn't counted. A charged defect's own potential is counted, with no screening by free carriers or by a nearby defect of the other sign. The initial-state part is from the Kohn–Sham core level in the ground state, and the screening part is the rest, which is negative where the electrons screen the hole better than at the reference. The final state is the one that an SCF with a closed shell reached, and there are no satellites, widths or intensities. Few atoms lie beside a dilute defect, so a shift doesn't show that its peak could be seen. A small v is a vacancy.", "lab_check": "This method missed its lab check, whose mark was a mean miss of 25%. On 36 shifts of a host's atom with one or two known bonds changed, r²SCAN's mean miss was 0.63 eV, or 56% of the measured shifts' mean size (59% in HSE06 and 52% in PBEsol). Of the 34 that were measured at 0.3 eV or more, it gave 33 the right sign and 1 almost no shift, but it gave the smaller shift of Si–H in silicon the wrong sign. All are lines of O, C, Si, Ge or As, so no metal's line was checked, and none was measured at a lone defect in a bulk crystal. They are of the same bond at a surface, at an interface or in a film, where its strain, screening and charge differ. Our shift was too large in 13 of the 14 where our defect was charged (mostly O–H), and too small in 15 of the 22 where it was neutral. On 6 shifts between two forms of a guest, mostly in heavily doped or implanted samples, r²SCAN's mean miss was 2.55 eV (89%), with every sign right. Most of that miss is from two shifts in SiO₂ between forms of opposite charge, which it made about 2.5 times too large.", "known_error": "In our tests in r²SCAN, a cell about twice as large moved 35 shifts at 16 charged defects by a mean 0.02 eV (1.5% of their mean size) and at most 0.08, and 12 shifts at 6 neutral ones by a mean 0.04 eV (6%) and at most 0.15, at a deep defect in silicon. A cutoff of 600 eV with harder PAW files for the light elements moved 20 shifts by a mean 0.01 eV (0.7%). Like atoms' core levels in the perfect cells differ by up to 0.04 eV, and mostly by under 0.01, so a shift of under 0.1 eV means little. Searching 47 defects again, with three times the random moves, found a state that was over 0.1 eV lower at 5 of their 154 stable charges (3%), all in oxides.", "notes": ["Y's own line isn't given, as this defect is the reference for Y's other forms in this crystal.", "In our test on one pair of gas molecules, the frozen core of this PAW file for Mg made the Mg 2p shift 13% larger than all-electron ΔSCF's in PySCF."], "lines": [{"line": "O 1s", "atom": "O4", "which": "the O whose bonds the defect changes most, or one of several such, which is on or near a site of its own, 2.2 Å from the nearest part of the defect", "neighbours_in_r²SCAN": "5 Mg at 2.05 to 2.16 Å and 1 Y at 2.19 Å", "Bader_charge_in_r²SCAN_e": -1.61, "against": "the line of O in the perfect crystal", "shift_eV": {"r²SCAN": 0.61, "HSE06": 0.63, "PBEsol": 0.59}, "agreement_between_methods": "The three methods agree on the sign. They span 0.04 eV, or 7% of their mean size.", "parts_in_r²SCAN_eV": {"initial_state": 0.79, "screening": -0.18}, "alignment_and_images_included_in_r²SCAN_eV": 0.41, "reference_sites_in_r²SCAN": [{"neighbours": "6 Mg at 2.10 Å", "Bader_charge_e": -1.67}]}, {"line": "Mg 2p", "atom": "Mg9", "which": "of the Mg at and around the defect, the one with the largest initial-state shift, which is on or near a site of its own, 3.1 Å from the nearest part of the defect", "neighbours_in_r²SCAN": "6 O at 2.05 to 2.16 Å", "Bader_charge_in_r²SCAN_e": 1.67, "against": "the line of Mg in the perfect crystal", "shift_eV": {"r²SCAN": 0.5, "HSE06": 0.5, "PBEsol": 0.48}, "agreement_between_methods": "The three methods agree on the sign. They span 0.02 eV, or 4% of their mean size.", "parts_in_r²SCAN_eV": {"initial_state": 0.52, "screening": -0.02}, "alignment_and_images_included_in_r²SCAN_eV": 0.4, "reference_sites_in_r²SCAN": [{"neighbours": "6 O at 2.10 Å", "Bader_charge_e": 1.67}]}], "structure_in_r²SCAN": {"shape": "One Y lies on a 6-fold site of Mg, with 6 O at 2.19 Å.", "largest_force_eV_per_Å": 0.02, "triplet_above_the_closed_shell_at_this_structure_and_k_point_eV": 6.18, "nearest_and_most_shifted_atoms": {"columns": "atom, x, y and z (Å from the defect's middle), Bader charge (e), and initial-state shift (eV; Mg 2p and O 1s) from its own site in the perfect crystal, or for one of the defect's own atoms from its reference", "rows": ["Y1 0.000 0.000 0.000 +2.10 –", "O2 2.192 0.000 0.001 -1.61 +0.79", "O3 0.000 0.000 -2.192 -1.61 +0.79", "O4 0.000 0.000 2.192 -1.61 +0.79", "O5 -2.192 0.000 0.000 -1.61 +0.79", "O6 0.000 -2.193 0.000 -1.61 +0.79", "O7 0.000 2.193 0.000 -1.61 +0.79", "Mg8 -2.162 0.000 2.160 +1.67 +0.52", "Mg9 2.162 0.000 -2.160 +1.67 +0.52", "Mg10 -2.160 0.000 -2.162 +1.67 +0.52", "Mg11 2.160 0.000 2.162 +1.67 +0.52", "Mg12 2.161 -2.161 0.001 +1.67 +0.52", "Mg13 0.001 -2.161 -2.161 +1.67 +0.52", "Mg14 -0.001 2.162 2.161 +1.67 +0.52", "Mg15 -2.161 -2.161 -0.001 +1.67 +0.52", "Mg16 -2.161 2.162 -0.001 +1.67 +0.52"]}, "primitive_cell_Å": ["2.1019 -2.1019 0.0000", "-2.1019 0.0000 -2.1019", "2.1019 2.1019 0.0000"], "supercell_matrix": [[1, 4, 5], [-1, -2, 3], [3, -2, -1]], "nearest_image_Å": 12.6}, "run_times": ["r²SCAN relaxation in VASP, with core levels and a triplet's single point (160 atoms): 275 s on 16 vCPUs (AMD EPYC).", "r²SCAN relaxation of the perfect cell in VASP, with core levels and Bader charges (160 atoms): 262 s on 16 vCPUs (AMD EPYC).", "r²SCAN single point in VASP, and its Bader charges in critic2, 2 runs (160 atoms): 171 to 300 s each on 16 vCPUs (AMD EPYC, Intel Xeon).", "r²SCAN single points without a core hole and with each, in VASP, from a semilocal warm-up, 3 runs (160 atoms): 244 to 575 s each on 16 vCPUs (AMD EPYC).", "HSE06 single point without a core hole, in VASP, from a semilocal warm-up, 2 runs (160 atoms): 462 to 709 s each on 16 vCPUs (AMD EPYC).", "HSE06 single point with a core hole, in VASP, from a semilocal warm-up, 4 runs (160 atoms): 546 to 730 s each on 16 vCPUs (AMD EPYC, Intel Xeon).", "PBEsol single points without a core hole and with each, in VASP, from a semilocal warm-up, 3 runs (160 atoms): 115 to 297 s each on 16 vCPUs (AMD EPYC, Intel Xeon).", "PBEsol single point without a core hole, in VASP, from a semilocal warm-up (160 atoms): 59 s on 16 vCPUs (AMD EPYC)."]}